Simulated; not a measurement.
{"formula": "Pr(HF)(BF4)2F", "space_group": "P2_1/m", "property": "surface energy and band edges", "of": {"face": "(1 0 -1)", "termination": "F (out of 4 F), with F (out of F2B) at 0.59 Å, H at 0.74 Å, FB (out of F2B) at 1.98 Å, 3 F (out of 4 F) at 2.46 Å and FB at 3.33 Å beneath it as cut"}, "method": {"name": "r²SCAN on a slab, with HSE06 for the band edges that are marked so", "program": "our DFT code", "known_error": "In our tests on ten faces, ionisation energies were on average 0.4 eV off in HSE06 and 0.8 in r²SCAN, and up to 1.1 and 1.7 too low (MgO), and seven faces' affinities 0.3 and 0.4 eV off on average, and up to 0.9 and 1.2; the surface energy is untested."}, "notes": ["The band edges are the crystal's own, and leave out the face's states in the gap.", "The cut isn't flat, but goes round some atoms.", "The cut breaks 7.6 Pr–F (2.50 to 2.52 Å) bonds per nm², for the two new faces together.", "The band edges leave out the 4f levels of Pr, which may really lie in the gap and set the ionisation energy or the affinity.", "The slab is bare and stoichiometric. A learned potential (PET-OMat) chose its cut and starting positions, from which r²SCAN relaxed it, with its middle held. A reconstruction may have been missed.", "The remaining notes are on the crystal's structure and ground state.", "Pr is calculated as trivalent, with its 4f electrons held in the core, so their moment and levels are left out. Its PAW file is pslibrary's, regenerated with an added f projector that was set by agreement with VASP.", "Pr's filled 4f level can really lie above the anions' bands, and narrow the gap greatly.", "The gap in r²SCAN is usually too narrow, unless a real 4f level lies inside it."], "caution": "Some of these results are doubtful; see the notes after them.", "values": {"surface_energy_J_per_m2": 0.37, "ionisation_energy_eV": 11.04, "electron_affinity_eV": 2.53, "ionisation_energy_hse06_eV": 12.16, "electron_affinity_hse06_eV": 2.18, "gap_at_face_eV": 7.03, "filled_surface_states_above_valence_top_eV": 0.91, "empty_surface_states_below_conduction_bottom_eV": 0.57, "tensile_surface_stress_averaged_over_directions_N_per_m": 0.5, "outer_atoms_move_out_from_slab_middle_A": {"F": -1.6}}, "structure": {"cell": {"a": 7.192, "b": 5.928, "c": 8.756, "beta": 112.88}, "sites": [["Pr", "2e", 0.2357, 0.25, 0.1582], ["B", "2e", 0.4219, 0.25, 0.8107], ["B", "2e", 0.739, 0.25, 0.5493], ["H", "2e", 0.9453, 0.25, 0.3636], ["F", "2a", 0, 0, 0], ["F", "2e", 0.2809, 0.25, 0.8868], ["F", "2e", 0.33, 0.25, 0.6428], ["F", "2e", 0.5757, 0.25, 0.3959], ["F", "2e", 0.9192, 0.25, 0.525], ["F", "2e", 0.9522, 0.25, 0.2561], ["F", "4f", 0.2695, 0.5575, 0.3605], ["F", "4f", 0.4527, 0.5573, 0.1322]], "relaxed_in": "r²SCAN", "starting_structure": "a calculated one from the Materials Project", "slab": {"atoms": 84, "thickness_A": 19.5, "surface_cell": {"a": 5.93, "b": 8.91, "gamma": 90.0}}}, "ground_state": {"method": "r²SCAN", "program": "our DFT code", "energy_above_hull_meV_per_atom": 0, "magnetic_order_without_4f_moments": "none"}, "notes_on_the_results": {"notes": ["Relaxing moves F atoms by up to 2.2 Å, so the values are of a face that has rearranged, and may no longer end as it was cut.", "The gap is wider than any in our tests, so the band edges may be off by more than in those."]}, "run_times": {"this_property": ["The learned potential PET-OMat, first guess at the structure, which DFT may not use (28 atoms): 9 s on 4 vCPUs (AMD EPYC).", "The learned potential PET-OMat, screening and relaxations of candidate slabs, 3 runs (at most 128 atoms): from 8.8 min (1 face) to 21 min (12 faces) on 16 vCPUs (AMD EPYC), summing to 38 min.", "Our DFT code, r²SCAN relaxation in a fixed cell, 8 runs (cell with vacuum): from 26 s (56 atoms, 9 k-points, 10 steps) to 2.2 min (84 atoms, 9 k-points, 7 steps) on 16 vCPUs, summing to 6.5 min.", "Our DFT code, r²SCAN single point, 12 runs (cell with vacuum): from 13 s (56 atoms, 6 k-points) to 68 s (56 atoms, 12 k-points) on 16 vCPUs, summing to 6.1 min.", "Our DFT code, r²SCAN single point, 3 runs (28 atoms): from 24 s (36 k-points) to 33 s (48 k-points) on 4 vCPUs (Intel Xeon), summing to 87 s.", "Our DFT code, r²SCAN single point with band energies, 4 runs (84 atoms, 12 k-points, bands at 22 k-points, cell with vacuum): 38 to 96 s each on 16 vCPUs, summing to 4.7 min.", "Our DFT code, r²SCAN single point with band energies (28 atoms, 24 k-points, bands at 1 k-point): 20 s on 4 vCPUs (Intel Xeon).", "Our DFT code, HSE06 single point with band energies (28 atoms, 24 k-points, bands at 1 k-point): 93 s on 16 vCPUs (Intel Xeon).", "Our DFT code, HSE06 single point, 4 runs (56 atoms, 6 k-points, cell with vacuum): 12 to 20 min each on 16 vCPUs (Intel Xeon), summing to 65 min.", "Together these used 33 vCPU-hours.", "These runs were for 4 cuts of its faces together."]}}